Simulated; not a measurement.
{"formula": "BiB3O6", "space_group": "C2", "property": "relaxed structure and ground state", "method": {"name": "r²SCAN", "program": "dft", "spin_orbit_shift_from": {"band gap": "r²SCAN+SOC", "formation energy": "r²SCAN+SOC"}, "in_general": "The crystal is relaxed with density functional theory in a plane-wave PAW code, using r²SCAN, a meta-GGA functional, with spin. DFT starts from a learned potential's guess (PET-MAD or PET-OMat) where that lies near the starting structure, and from the starting structure too where the guess goes far. A few collinear magnetic orders are tried wherever a moment survives, and the relaxation keeps the starting symmetry unless such an order lowers it. All this is at 0 K, for perfectly ordered crystals, without zero-point energy, spin–orbit coupling, a Hubbard U or long-range dispersion forces."}, "values": {"volume_Å3_per_atom": 11.37, "density_g_per_cm3": 4.93, "formation_energy_eV_per_atom": -2.295, "cohesive_energy_eV_per_atom": 6.09, "band_gap_eV": 4.42, "least_direct_gap_eV": 4.96, "formation_energy_with_spin_orbit_eV_per_atom": -2.246, "band_gap_with_spin_orbit_eV": 3.99, "magnetic_order": "none"}, "structure": {"cell": {"a": 7.09, "b": 5.077, "c": 6.545, "beta": 105.25}, "sites": [["Bi", "2a", 0, 0, 0], ["B", "2b", 0, 0.7144, 0.5], ["B", "4c", 0.2485, 0.5585, 0.3052], ["O", "4c", 0.0927, 0.8894, 0.6829], ["O", "4c", 0.1477, 0.5486, 0.4519], ["O", "4c", 0.2084, 0.7034, 0.1227]], "relaxed_in": "r²SCAN", "starting_structure": "a measured one from the Crystallography Open Database", "before_relaxation": {"space_group": "C2", "cell": {"a": 7.116, "b": 4.993, "c": 6.508, "beta": 105.62}, "sites": [["Bi", "2a", 0, 0, 0], ["B", "2b", 0, 0.709, 0.5], ["B", "4c", 0.248, 0.556, 0.306], ["O", "4c", 0.092, 0.885, 0.684], ["O", "4c", 0.146, 0.541, 0.451], ["O", "4c", 0.208, 0.706, 0.124]]}}, "measured": ["Measured at an unlisted temperature: a = 7.116 Å, b = 4.993 Å, c = 6.508 Å and β = 105.62° (Acta Crystallographica C 40, 343, 1984; COD 2018871). The relaxed volume is 2.1% larger. In the measured cell, the relaxed fractional coordinates put every atom within 0.03 Å of its measured place."], "notes_on_the_results": {"notes": ["Relaxed BiB₃O₆: space group C2, 10 atoms in the primitive cell, 11.37 Å³ per atom, 4.93 g/cm³", "Neighbours: Bi has 6 O (2 at 2.11, 2 at 2.40 and 2 at 2.62 Å, the nearest two 89° apart). B1 has 4 O (2 at 1.44 and 2 at 1.50 Å). B2 has 3 O (1 at 1.34, 1 at 1.37 and 1 at 1.40 Å). O1 has 2 B at 1.40 and 1.50 Å (126° apart) and 1 Bi at 2.40 Å. O2 has 2 B at 1.34 and 1.44 Å (134° apart). O3 has 1 B at 1.37 Å and 2 Bi at 2.11 and 2.62 Å.", "Formation energy: −2.295 eV per atom, from rhombohedral Bi (space group R-3m), α-rhombohedral B (space group R-3m) and O₂ molecules.", "Magnetism: no moments survive from a start with parallel spins.", "Band gap (r²SCAN): 4.42 eV, indirect, from the zone-boundary point k = (1, 0, −0.5) to the zone-boundary point k = (0, 0, 0.5). The least direct gap is 4.96 eV, at the zone-boundary point k = (0, 0, 0.5). Here k is in the reciprocal axes of the conventional cell.", "Band gap in r²SCAN, with spin–orbit coupling: 3.99 eV, against 4.42 eV without it. With it the least direct gap is 4.26 eV.", "In r²SCAN the coupling raises the formation energy by 0.049 eV per atom, to −2.246."]}, "run_times": {"this_calculation": ["r²SCAN single point, 3 runs (10 atoms): from 4 s (48 k-points) to 21 s (96 k-points, spin-polarised) on 4 vCPUs (AMD EPYC), summing to 38 s.", "r²SCAN relaxation (10 atoms, 96 k-points, 8 steps): 42 s on 4 vCPUs (AMD EPYC).", "r²SCAN single point with band energies, 3 runs (10 atoms, 96 k-points): from 7 s (bands at 22 k-points) to 16 s (bands at 163 k-points) on 4 vCPUs (AMD EPYC), summing to 31 s.", "r²SCAN+SOC single point with band energies (10 atoms, 48 k-points, bands at 11 k-points): 30 s on 4 vCPUs (Intel Xeon).", "r²SCAN+SOC single point with band energies (10 atoms, 48 k-points, with a search for the band edges over many further k-points): 38 s on 16 vCPUs (AMD EPYC).", "Together these used 20 vCPU-minutes."]}}